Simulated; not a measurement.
{"material": "P4/mmm MnPd(101) on P6₃/mmc Hf(0001)", "family": "joints between two conductors", "design": {"substrate": "Hf", "film": "MnPd", "fit": 1}, "method": "One abrupt interface between two stoichiometric slabs in vacuum, at 0 K, with the film strained to the substrate. Indices are on the axes of each space group's standard setting. Each crystal was relaxed beforehand in r²SCAN+rVV10 in VASP. The learned potential PET-MAD ranked its faces and endings, and with D3 chose the arrangement, and but for magnetic metals and some other magnets set the film's thinning and inner displacements and each slab's far face, which DFT holds as they are. r²SCAN+rVV10 in our DFT code (PAW, 480 eV, dipole correction) relaxed up to 6 Å on each side of the interface, and the same atoms of each slab alone, for up to three pairs of endings. The values are those of the pair with the highest work of separation less the cost of its two cuts, which is the potential's less what the bare slabs gain in DFT.", "check_against_measurements": {"summary": "The works were compared with published values for 30 pairs. The 6 pairs of solid elements, whose values rest on estimated surface energies, were 0.27 J/m² off (root mean square), but the 24 of a metal on a carbide, nitride or boride, mostly measured as liquid drops and then raised by 28% (the median by which the solid metals' calculated surface energies exceed their liquids' measured surface tensions), were 1.3 J/m² too high on average, and their differences hardly beat predicting none (1.15 against 1.26 J/m²). The work functions of 41 faces, nearly all of elements, were 0.31 eV off, and 0.11 eV too low on average. Works between other compounds, and the distance, are unchecked. About a fifth of the library was added after this comparison: most of its magnets, ordered alloys and semimetals, every crystal of over 24 atoms, and those with Pr, Nd or a noble gas.", "properties": {"work of separation": {"bar": "missed, with an error in a change of 1.18 J/m², against a bar of 0.45 and 1.44 for predicting no change", "least_change_taken_as_resolved": "1.45 J/m²"}, "contact potential": {"bar": "missed, with an error in a change of 0.41 eV, against a bar of 0.30 and 0.82 for predicting no change", "least_change_taken_as_resolved": "0.45 eV"}}}, "warnings": ["r²SCAN often makes a magnetic metal's moments too large, as it may MnPd's.", "Nothing tests how far the two crystals would react in time, or whether this interface could be grown. Other faces, endings or oxygen contents can give very different values."], "substrate": {"formula": "Hf", "space_group": "P6_3/mmc", "lattice_lengths_A": [3.183, 3.183, 5.022], "face": "(0001)", "cells_in_the_ending": 1, "outer_planes_before_relaxing": "Hf, Hf at 2.5 Å", "bare_work_function_eV": 4.63}, "film": {"formula": "MnPd", "space_group": "P4/mmm", "lattice_lengths_A": [2.842, 2.842, 3.6], "face": "(101)", "cells_in_the_ending": 1, "outer_planes_before_relaxing": "Mn₂Pd₂, Mn₂Pd₂ at 2.2 Å", "on_the_relaxed_bare_face": "each element's outermost atom lies at a depth of 0.0 Å for Mn and 0.1 Å for Pd", "note": "The lattice lengths are the unstrained crystal's, and the bare levels the strained film's.", "bare_work_function_eV": 4.76}, "fit": "1 cell of MnPd(101) on 3 of Hf(0001), with [11-1] along [1-100], in 26.3 Å² and 39 atoms; the film is strained by +4.1% and −3.0% in the plane and −0.6% along its normal", "values": {"work_of_separation_J_per_m2": 3.82, "shortest_distance_across_A": 2.61, "contact_potential_eV": 0.13}, "standard_errors": {}, "definitions": {"work_of_separation_J_per_m2": "The energy to part the interface into two relaxed slabs, with the film still strained.", "shortest_distance_across_A": "The shortest distance between an atom of the substrate and one of the film.", "contact_potential_eV": "The film's work function less the substrate's, on the bare faces that join."}, "search": ["the learned potential PET-MAD, with D3's dispersion, relaxed 32 placings, and has a work of separation of 4.64 J/m² for this one", "Hf ends, before relaxing and in one cell of its face, in Hf, Hf at 2.5 Å", "MnPd ends, before relaxing and in one cell of its face, in Mn₂Pd₂, Mn₂Pd₂ at 2.2 Å", "MnPd's (101) is (111) on the fcc-like axes that are often used for it", "the potential has no spin, and was given V in place of Mn", "in the search, magnetic MnPd kept its bulk's structure throughout"], "other_endings": [], "bonding": "shortest distance across 2.61 Å (Pd–Hf, the film's atom first); contacts within 1.17 times their covalent radii and 0.7 Å of both atoms' shortest: Pd–Hf 7.6 per nm² at 2.61 Å, Mn–Hf 22.8 per nm² at 2.87–3.23 Å", "magnetism": ["bulk MnPd is antiferromagnetic, with 4.1 µB on Mn, which came lowest from 6 collinear starts in VASP's r²SCAN before it was relaxed, by 89 meV for each magnetic atom; longer and non-collinear orders weren't tried, and the real crystal's may differ", "in our DFT code's spheres, which differ from VASP's, its magnetic atoms nearest the interface have 3.9 to 4.0 µB on Mn, against 4.3 µB on Mn at the bare face; inside the slab they have 4.1 µB on Mn", "MnPd's cells are counted as magnetic ones, and its slab's moments needn't cancel", "with spins started as in the bulk, the joined cell has 0.3 µB, and its parts 0.0"], "moments_of_the_structures_atoms_bohr_magnetons": [0.09, -0.01, -0.01, -0.0, -0.06, 0.1, -0.02, -0.01, 0.0, -0.02, 0.1, -0.02, -0.0, -0.0, -0.03, 4.23, 0.0, -4.23, 0.0, 4.08, -0.0, -4.08, 0.0, 4.07, 0.0, -4.07, -0.0, 4.07, -0.0, -4.07, 0.0, 4.05, 0.0, -4.05, -0.01, 3.94, -0.01, -3.96, -0.0], "structure": {"cell_A": [[0.0, 5.513, 0.0], [-4.774, -2.756, 0.0], [0.0, 0.0, 38.4]], "symbols": "Hf Hf Hf Hf Hf Hf Hf Hf Hf Hf Hf Hf Hf Hf Hf Mn Pd Mn Pd Mn Pd Mn Pd Mn Pd Mn Pd Mn Pd Mn Pd Mn Pd Mn Pd Mn Pd Mn Pd", "substrate_atoms": 15, "positions_from_the_learned_potential_A": [[-1.59, 0.92, 7.44], [-3.18, 1.84, 9.86], [-1.59, 0.92, 12.43], [-3.18, 1.83, 14.91], [-1.59, 0.91, 17.44], [-3.19, -1.84, 7.44], [-0.0, 1.84, 9.86], [-3.18, -1.84, 12.43], [-4.76, -0.92, 14.96], [-3.19, 3.58, 17.47], [-0.0, 3.67, 7.44], [-1.59, 4.59, 9.86], [-4.77, 0.92, 12.43], [-1.59, 4.58, 14.95], [-4.7, 0.98, 17.49], [-2.67, 1.99, 30.96], [-2.67, -0.77, 30.96], [-0.29, 0.61, 30.96], [-0.29, 3.36, 30.96], [-4.14, -0.56, 28.74], [-4.14, 2.2, 28.74], [-1.76, 3.57, 28.74], [-1.76, 0.82, 28.74], [-0.84, -0.35, 26.52], [-0.84, 2.4, 26.52], [-3.23, 1.03, 26.52], [-3.23, -1.73, 26.52], [-2.31, 2.61, 24.31], [-2.31, -0.14, 24.31], [-4.7, -1.52, 24.31], [-4.7, 1.24, 24.31], [-3.78, 0.07, 22.09], [-3.78, 2.82, 22.09], [-1.39, 4.2, 22.09], [-1.39, 1.44, 22.09], [-0.48, 0.28, 19.87], [-0.48, 3.03, 19.87], [-2.87, 1.65, 19.87], [-2.87, -1.1, 19.87]], "relaxed_positions_A": [[-1.59, 0.92, 7.44], [-3.18, 1.84, 9.86], [-1.59, 0.92, 12.43], [-3.2, 1.84, 14.92], [-1.6, 0.91, 17.36], [-3.19, -1.84, 7.44], [-0.0, 1.84, 9.86], [-3.18, -1.84, 12.43], [-4.75, -0.91, 14.97], [-3.2, 3.63, 17.44], [-0.0, 3.67, 7.44], [-1.59, 4.59, 9.86], [-4.77, 0.92, 12.43], [-1.59, 4.57, 14.96], [-4.75, 0.97, 17.44], [-2.62, 2.1, 30.99], [-2.62, -0.66, 30.99], [-0.23, 0.72, 30.99], [-0.23, 3.48, 30.99], [-4.09, -0.45, 28.77], [-4.09, 2.31, 28.77], [-1.7, 3.69, 28.77], [-1.7, 0.93, 28.77], [-0.78, -0.24, 26.56], [-0.78, 2.52, 26.56], [-3.17, 1.14, 26.56], [-3.17, -1.62, 26.56], [-2.29, 2.66, 24.33], [-2.3, -0.11, 24.33], [-4.68, -1.47, 24.33], [-4.68, 1.29, 24.33], [-3.82, 0.09, 22.09], [-3.77, 2.85, 22.12], [-1.38, 4.2, 22.08], [-1.41, 1.42, 22.13], [-0.42, 0.22, 19.88], [-0.59, 2.89, 19.83], [-2.92, 1.66, 19.88], [-2.83, -1.0, 19.86]], "largest_force_eV_per_A": 0.072}, "run_times": ["structure search with the learned potential PET-MAD and D3 (39 atoms): 93 s on 16 vCPUs (AMD EPYC).", "r²SCAN+rVV10 relaxation of a slab in our DFT code, 3 runs (15 to 39 atoms): 29 to 946 s each on 16 vCPUs (AMD EPYC).", "r²SCAN+rVV10 single point of a slab in our DFT code, 3 runs (15 to 39 atoms): 45 to 1,105 s each on 16 vCPUs (AMD EPYC)."]}